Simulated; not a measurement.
{"formula": "Y3AuSe2", "space_group": "Immm", "property": "relaxed structure and formation energy", "method": {"name": "r²SCAN+rVV10", "program": "our DFT code"}, "notes": ["A learned potential took the relaxation's first steps, and DFT finished it. No distortion of lower symmetry was looked for, except any that an order of spins or orbitals brings, so the crystal may be unstable against one.", "The values with spin–orbit coupling rest on a further run, with no atom moved. All the others leave it out. In our tests on six compounds, our DFT code and VASP differed by 0.01 eV per atom on average in the coupling's effect on the formation energy.", "The hull is built from a list of measured and predicted phases of these elements, in the same method. Most of those were relaxed by a learned potential and then loosely by DFT, which in a few left the potential's cell as it was.", "In our tests the cohesive energies of 22 transition metals missed by 0.4 eV per atom on average, and a compound carries its elements' errors in proportion.", "The states at the Fermi level are averaged over about 0.1 eV.", "A label such as Y1 counts that element's sites, in the structure's order.", "The formation energy is relative to hcp Y (ferromagnetic in r²SCAN+rVV10, unlike the real metal; the moments lower that metal by about 40 meV per Y atom), fcc Au and trigonal Se.", "Our list of phases has no other structure of this formula, so none was compared."], "values": {"formation_energy_eV_per_atom": -1.658, "energy_above_hull_meV_per_atom": 45, "cohesive_energy_eV_per_atom": 5.37, "band_gap_eV": 0.0, "states_at_fermi_level_per_eV_per_atom": 0.76, "unenhanced_sommerfeld_coefficient_mJ_per_K2_per_mol_of_atoms": 1.78, "density_g_per_cm3": 7.01, "volume_Å3_per_atom": 24.54, "magnetic_order": "none", "formation_energy_with_spin_orbit_eV_per_atom": -1.68, "band_gap_with_spin_orbit_eV": 0.0, "states_at_fermi_level_with_spin_orbit_per_eV_per_atom": 0.71, "dimensions_of_bonding": 3, "is_polar": false, "nearest_neighbours_Å": {"Y–Au": 2.87, "Y–Se": 2.91}, "neighbours": {"Y1": "4 Se at 2.91 Å and 2 Au at 2.92 Å", "Y2": "2 Au at 2.87 Å and 4 Se (2 at 2.91 and 2 at 2.92 Å)", "Au": "6 Y (4 at 2.87 and 2 at 2.92 Å) [octahedron]", "Se": "6 Y (4 at 2.91 and 2 at 2.92 Å) [SeY₆ octahedron, angles 86 to 94°]"}, "shortest_distances_of_other_pairs_Å": {"Y–Y": 3.98, "Au–Au": 3.98}, "lowest_mixture_of_other_formulas": [{"formula": "Y6AuSe5", "space_group": "C2/m", "share_of_atoms": 0.8, "formation_energy_eV_per_atom": -1.894, "structure_is_from": "Alexandria"}, {"formula": "YAu", "space_group": "Cmcm", "share_of_atoms": 0.2, "formation_energy_eV_per_atom": -0.939, "structure_is_from": "the Materials Project"}], "energy_above_that_mixture_meV_per_atom": 45}, "structure": {"cell": {"a": 3.983, "b": 5.845, "c": 12.649}, "sites": [["Y", "2a", 0, 0, 0], ["Y", "4i", 0, 0, 0.3361], ["Au", "2d", 0.5, 0, 0.5], ["Se", "4j", 0.5, 0, 0.1682]], "relaxed_in": "r²SCAN+rVV10", "before_relaxation": {"source": "a calculated one from the Alexandria database", "space_group": "Immm", "cell": {"a": 4.016, "b": 5.873, "c": 12.735}, "sites": [["Y", "2a", 0, 0, 0], ["Y", "4i", 0, 0, 0.332], ["Au", "2d", 0.5, 0, 0.5], ["Se", "4j", 0.5, 0, 0.1665]]}}, "notes_on_the_results": {"notes": ["Through its 4 Se, Y1 shares edges with 4 Y, and corners with 12 Y (Y–Se–Y 89 to 180°). Through its 4 Se, Y2 shares edges with 5 Y, and corners with 10 Y (Y–Se–Y 86 to 180°). That count leaves out Au.", "No lower state came from starting with parallel or opposed spins. The first, coarse run had moments, which died in the relaxation."], "on_the_method": {"known_error": "On compounds with a large volume per atom in our tests, it missed measured formation enthalpies by 0.06 eV per atom and volumes by 1.7% on average. Its competing phases and elements may have used any of our builds. Put on one zero, their energies agreed within 0.13 meV per atom in nine of ten, but about one magnetic run in fifty ended in another state."}}, "run_times": {"relaxation_and_ground_state": ["The learned potential PET-MAD, first guess at the structure, which DFT may not use (6 atoms): 11 s on 4 vCPUs (Intel Xeon).", "Our DFT code, r²SCAN+rVV10 single point, 9 runs (6 atoms): from 9 s (240 k-points, light settings) to 21 s (240 k-points, spin-polarised, light settings) on 4 vCPUs (AMD EPYC), summing to 2.2 min.", "Our DFT code, r²SCAN+rVV10 single point, 4 runs (12 atoms, 120 k-points, spin-polarised, light settings): 9 to 21 s each on 16 vCPUs (AMD EPYC), summing to 60 s.", "Our DFT code, r²SCAN+rVV10 relaxation, 3 runs (6 atoms): from 11 s (648 k-points, 4 steps) to 18 s (243 k-points, spin-polarised, 5 steps) on 16 vCPUs (AMD EPYC), summing to 44 s.", "Our DFT code, r²SCAN+rVV10 single point with band energies (6 atoms, 320 k-points, bands at 249 k-points): 10 s on 16 vCPUs (AMD EPYC).", "Our DFT code, r²SCAN+rVV10 single point with density of states (6 atoms, 135 k-points, 1,080-point k-mesh for the density of states): 8 s on 16 vCPUs (AMD EPYC).", "Our DFT code, r²SCAN+rVV10+SOC single point with density of states (6 atoms, 135 k-points, 1,080-point k-mesh for the density of states): 16 s on 16 vCPUs (AMD EPYC).", "Together these used 46 vCPU-minutes."]}}